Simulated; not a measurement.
{"material": "amorphous Zr₆₇Ti₂₁Hf₁₂ oxide", "family": "optical oxide films and glasses", "design": {"base": "Zr", "second": "Ti", "second_percent": 21, "third": "Hf", "third_percent": 12, "fourth": null, "fourth_percent": 0}, "nominal_atomic_percent": {"Hf": 4.0, "O": 66.67, "Ti": 7.0, "Zr": 22.33}, "method": "One cell of this glass, which learned potentials quenched from the melt and DFT then relaxed. One cell's values scatter about the glass's. Springs kept the hot anions from pairing. So fast a quench leaves more disorder than a real glass has, and the composition may really crystallise or unmix. VASP then calculated the cells in r²SCAN+rVV10 at one k-point, without spin. A cell counts as relaxed if no force is over 0.15 eV/Å. A learned potential proposes how the ions follow a strain or a field, and directions in which it slides are pinned. That can leave one cell's modulus a fifth too high. The moduli are Voigt's averages, an upper bound. Neighbours are counted within 1.32 times the cation's usual distance to its three nearest anions, and their means are over the cations. The mean bond length averages each kind of bond's median. The formation energy is from the elements' crystals and molecules, whose runs had their own cutoff and k-meshes, with no correction. The electrons' responses are plain r²SCAN's. The spectrum is of independent electrons on a finer mesh, with the empty bands raised by HSE06's shift. Tauc's line is fitted where α is 30,000 to 200,000 per cm, and no gap is given where it ends well below the cells' lowest transitions. The index is at 633 nm, from ε∞ in a finite field, with that spectrum's dispersion.", "check_against_measurements": {"summary": "Against measurements on dense films and bulk glasses of oxides and oxynitrides, this method's mean error, and its root-mean-square error in a change, were: density 1% low and 5% (45 cases); Young's modulus 18% low and 21% (29 cases); index 1% high and 3% (34 cases); dielectric constant κ 3% low and 37% (76 cases); Tauc gap 13% low and 23% (31 cases, and 1 with no value). Over amorphous materials of all sorts, they were 1% high and 2% for 50 bond lengths, and 1% high and 13% for 53 coordination numbers. No formation energy or thermal conductivity was compared.", "properties": {"density": {"bar": "met", "least_change_taken_as_resolved": "12%"}, "Young's modulus": {"bar": "missed, with an error in a change of 21% (23% among films), against a bar of 11% and 64% for predicting no change", "least_change_taken_as_resolved": "26%"}, "refractive index": {"bar": "missed, with an error in a change of 4.1% among films, against a bar of 3.5% and 19% for predicting no change", "least_change_taken_as_resolved": "7%"}, "dielectric constant κ": {"bar": "missed, with an error in a change of 37% (45% among films), against a bar of 15% and 90% for predicting no change", "least_change_taken_as_resolved": "57%"}, "Tauc gap": {"bar": "missed, with an error in a change of 23%, against a bar of 9% and 39% for predicting no change", "least_change_taken_as_resolved": "26%"}, "mean bond length": {"bar": "missed, with an error in a change of 2.7% among films, against a bar of 2% and 22% for predicting no change", "least_change_taken_as_resolved": "4%"}, "mean coordination number": {"bar": "missed, with an error in a change of 13% (15% among films), against a bar of 10% and 69% for predicting no change", "least_change_taken_as_resolved": "17%"}}}, "known_limit": "In the comparison with measurements, five of nine films with much La or Zr had a calculated κ of 1.6 to 1.8 times the measured one, though two of LaLuO₃ had a third too little. So a rise in κ that comes from adding either may not be real.", "atoms_in_the_cell": {"Hf": 4, "O": 66, "Ti": 7, "Zr": 22}, "density_g_per_cm3": 5.605, "youngs_modulus_gpa": 133.425, "mean_coordination": 6.364, "mean_bond_length_angstrom": 2.105, "formation_energy_ev_per_atom": -3.576, "static_dielectric_constant": 21.677, "refractive_index": 2.205, "tauc_gap_ev": 4.619, "bulk_modulus_gpa": 115.846, "shear_modulus_gpa": 51.002, "electronic_dielectric_constant": 4.677, "hse06_gap_between_levels_at_gamma_ev": 4.269, "failures": [], "structure_from_the_learned_potential": {"cubic_cell_side_angstrom": 10.686, "positions_angstrom": {"Hf": [[1.864, 8.873, 0.215], [7.422, 10.452, 10.524], [5.121, 9.581, 2.104], [10.258, 6.737, 3.3]], "O": [[8.522, 7.078, 9.277], [7.156, 3.913, 8.659], [10.008, 4.621, 3.503], [2.329, 8.585, 6.061], [9.175, 8.666, 3.412], [1.344, 3.162, 9.316], [5.683, 9.397, 0.087], [4.899, 5.342, 9.037], [8.712, 8.926, 0.569], [6.087, 7.796, 2.657], [4.128, 5.009, 6.415], [9.221, 1.191, 6.642], [9.606, 0.683, 3.457], [8.242, 8.83, 6.064], [6.879, 0.099, 1.828], [4.6, 0.314, 8.76], [6.977, 10.186, 4.425], [6.389, 2.526, 4.223], [6.392, 8.083, 8.314], [7.259, 3.484, 0.887], [4.822, 2.521, 1.215], [2.524, 0.465, 6.608], [0.121, 4.876, 8.046], [2.165, 2.935, 6.97], [6.696, 1.597, 9.878], [4.151, 2.937, 8.904], [3.522, 6.643, 1.721], [0.828, 5.704, 1.832], [2.42, 1.312, 10.632], [0.84, 8.796, 2.169], [9.479, 2.557, 8.948], [6.407, 1.61, 6.646], [4.154, 7.477, 7.463], [7.913, 6.485, 7.107], [5.732, 7.258, 5.389], [0.763, 1.079, 1.801], [0.509, 2.379, 5.145], [4.794, 0.721, 3.029], [2.093, 3.175, 2.846], [0.558, 7.283, 10.476], [9.477, 5.17, 10.321], [8.867, 6.448, 1.702], [9.069, 0.872, 0.554], [8.524, 2.897, 3.002], [1.235, 7.123, 4.193], [2.224, 0.553, 3.824], [3.246, 9.952, 1.42], [3.881, 8.873, 3.928], [8.59, 6.35, 4.521], [6.511, 4.983, 3.312], [0.288, 9.87, 5.375], [2.78, 4.528, 0.574], [4.005, 2.294, 5.131], [2.418, 9.564, 8.928], [0.385, 10.126, 10.628], [7.909, 10.291, 8.559], [3.965, 5.129, 3.522], [4.921, 9.822, 6.43], [3.657, 7.863, 10.247], [10.118, 8.714, 7.948], [5.478, 5.41, 0.72], [10.563, 3.307, 1.001], [0.739, 0.897, 8.323], [9.057, 3.833, 6.47], [6.572, 4.678, 5.939], [2.385, 5.822, 9.215]], "Ti": [[4.174, 8.35, 5.799], [8.283, 8.429, 7.871], [5.301, 6.068, 2.423], [3.82, 6.095, 10.534], [2.275, 1.665, 5.325], [2.431, 5.031, 2.288], [9.428, 7.272, 0.096]], "Zr": [[0.844, 4.884, 10.224], [5.506, 0.69, 5.197], [0.205, 1.522, 10.374], [4.671, 9.055, 8.846], [5.852, 6.254, 7.26], [3.126, 4.417, 7.997], [9.086, 10.54, 5.207], [0.025, 2.464, 3.13], [2.921, 1.273, 8.647], [5.743, 3.55, 10.144], [9.929, 10.108, 1.847], [1.822, 9.063, 4.081], [2.999, 1.399, 1.902], [8.185, 4.293, 4.704], [8.814, 5.111, 8.265], [0.073, 2.783, 7.328], [7.405, 7.996, 4.359], [1.054, 9.646, 7.362], [8.91, 4.388, 1.501], [5.035, 4.045, 4.836], [7.724, 1.76, 8.091], [6.549, 2.031, 2.262]]}}, "structure_relaxed_by_dft": {"cubic_cell_side_angstrom": 10.68, "positions_angstrom": {"Hf": [[1.86, 8.872, 0.219], [7.413, 10.458, 10.506], [5.126, 9.572, 2.09], [10.275, 6.756, 3.283]], "O": [[8.484, 7.058, 9.276], [7.142, 3.926, 8.638], [10.02, 4.634, 3.481], [2.333, 8.587, 6.057], [9.177, 8.684, 3.418], [1.362, 3.156, 9.319], [5.68, 9.388, 0.077], [4.886, 5.345, 9.042], [8.713, 8.938, 0.555], [6.082, 7.798, 2.645], [4.139, 4.995, 6.413], [9.209, 1.176, 6.634], [9.577, 0.697, 3.452], [8.225, 8.822, 6.049], [6.87, 0.093, 1.814], [4.596, 0.313, 8.765], [6.954, 10.166, 4.41], [6.374, 2.509, 4.216], [6.383, 8.061, 8.294], [7.259, 3.486, 0.892], [4.817, 2.512, 1.207], [2.554, 0.455, 6.609], [0.137, 4.879, 8.063], [2.159, 2.937, 6.956], [6.692, 1.603, 9.863], [4.141, 2.944, 8.892], [3.523, 6.649, 1.731], [0.826, 5.714, 1.808], [2.42, 1.312, 10.634], [0.828, 8.768, 2.175], [9.468, 2.563, 8.943], [6.362, 1.602, 6.644], [4.138, 7.446, 7.459], [7.931, 6.48, 7.096], [5.735, 7.235, 5.388], [0.762, 1.072, 1.816], [0.503, 2.373, 5.143], [4.789, 0.711, 3.029], [2.091, 3.18, 2.841], [0.543, 7.298, 10.463], [9.469, 5.167, 10.324], [8.874, 6.467, 1.704], [9.054, 0.876, 0.553], [8.52, 2.915, 3.016], [1.269, 7.107, 4.182], [2.224, 0.55, 3.836], [3.23, 9.936, 1.432], [3.901, 8.877, 3.936], [8.618, 6.369, 4.519], [6.53, 5.004, 3.322], [0.295, 9.87, 5.373], [2.787, 4.532, 0.589], [4.0, 2.29, 5.13], [2.414, 9.548, 8.928], [0.388, 10.131, 10.63], [7.886, 10.283, 8.544], [3.983, 5.107, 3.509], [4.928, 9.788, 6.446], [3.648, 7.861, 10.247], [10.101, 8.709, 7.945], [5.478, 5.405, 0.726], [10.557, 3.302, 0.998], [0.736, 0.896, 8.309], [9.063, 3.834, 6.476], [6.586, 4.667, 5.941], [2.38, 5.827, 9.23]], "Ti": [[4.178, 8.322, 5.803], [8.268, 8.4, 7.85], [5.3, 6.065, 2.422], [3.818, 6.094, 10.529], [2.277, 1.663, 5.336], [2.426, 5.04, 2.298], [9.41, 7.282, 0.086]], "Zr": [[0.843, 4.888, 10.235], [5.478, 0.668, 5.186], [0.197, 1.532, 10.368], [4.664, 9.046, 8.831], [5.855, 6.227, 7.263], [3.104, 4.423, 7.989], [9.082, 10.518, 5.19], [0.016, 2.472, 3.135], [2.918, 1.281, 8.653], [5.737, 3.542, 10.138], [9.922, 10.114, 1.846], [1.841, 9.066, 4.076], [2.997, 1.4, 1.902], [8.201, 4.329, 4.706], [8.814, 5.099, 8.279], [0.072, 2.786, 7.323], [7.391, 7.985, 4.342], [1.057, 9.639, 7.364], [8.907, 4.398, 1.507], [5.044, 4.033, 4.84], [7.714, 1.75, 8.06], [6.556, 2.029, 2.258]]}}, "run_times": ["melt and quench on the learned potential PET-MAD-S 1.6 (with VASP's single points, to correct its pressure), 6 runs (99 to 102 atoms): 3,652 to 10,370 s each on 4 vCPUs (AMD EPYC, Intel Xeon).", "r²SCAN+rVV10 relaxation in VASP, 6 runs (99 to 102 atoms): 322 to 506 s each on 16 vCPUs (AMD EPYC, Intel Xeon).", "r²SCAN response to a field in VASP, 4 runs (99 to 102 atoms): 1,160 to 2,588 s each on 16 vCPUs (AMD EPYC, Intel Xeon).", "r²SCAN+rVV10 force constants in VASP, 4 runs (99 to 102 atoms): 667 to 1,468 s each on 16 vCPUs (AMD EPYC, Intel Xeon).", "r²SCAN+rVV10 elastic constants in VASP, 6 runs (99 to 102 atoms): 900 to 2,847 s each on 16 vCPUs (AMD EPYC).", "HSE06 levels in VASP, 4 runs (99 to 102 atoms): 188 to 231 s each on 16 vCPUs (AMD EPYC, Intel Xeon).", "r²SCAN optical spectrum in VASP, 4 runs (99 to 102 atoms): 529 to 945 s each on 16 vCPUs (AMD EPYC, Intel Xeon)."]}